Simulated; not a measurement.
{"material": "amorphous La₀.₇Al₀.₃O₁.₅ on SiGe₃", "family": "amorphous insulators on silicon, germanium and other cubic channels", "design": {"channel": "SiGe3", "host": "La", "guest": "Al", "share": 0.3, "nitrogen": 0}, "what": "one cell of amorphous La₀.₇Al₀.₃O₁.₅", "formula": "Al12La28O60", "method": "Quenched from the melt with the learned potential PET-MAD, which also gave the vibrations, and relaxed with its cell in r²SCAN (our DFT code). The gap with vibrations is from one snapshot, so its difference from the gap at rest is noisy. A gap is at Γ. It passes over one filled level for every 20 anions, and up to as many empty ones that are spread over fewer than ten atoms. The optical permittivity is from r²SCAN in VASP.", "check_against_measurements": {"summary": "This method failed its check, against internal photoemission from one group on 12 channels and photoemission from seven groups on silicon. Between channels, a change in the insulator's conduction edge over the channel's valence edge was 0.68 eV off (root mean square), where 0.5 was allowed and predicting no change gives 0.70. A change of insulator was 0.69 eV off for electrons, against 0.64, and 0.87 for holes, against 0.92. Without silica, both were about twice as far off as predicting no change. Against internal photoemission, the conduction edges of insulators other than silica lay 0.5 eV too low on silicon, on average, and 0.5 eV too high on germanium. Barriers for holes were 0.7 eV too high on average, and Al₂O₃'s and HfO₂'s on silicon 0.9 to 2.3 eV too high. Nine of the alloy channels weren't compared, SiGe among them. The channel's gap, which the barrier for electrons subtracts, is unchecked, as are the density, the permittivity and the bonds.", "properties": {}}, "caveats": ["By our own rule, a cell is partly crystallised if its cations' strongest Bragg peak is over half a perfect crystal's. Glassy ones have 0.15 to 0.4 of it, and some lie between.", "The hybrid's gaps of these glasses can miss those of real films by about 2 eV either way. Silica's is 9.9 eV against a measured 8.9 (Afanas'ev and Stesmans, 2000)."], "quench_ps": 14.1, "partly_crystallised": false, "density_g_cm3": 5.325, "optical_permittivity_zz": 3.733, "gap_ev": {"r2scan": 3.914, "hse06": 4.902, "dielectric_dependent_pbe0": 5.795, "dielectric_dependent_pbe0_with_vibrations": 5.449}, "cations": {"Al": {"anions_around": 4.0, "median_bond_angstrom": 1.758}, "La": {"anions_around": 6.464, "median_bond_angstrom": 2.479}}, "largest_force_left_ev_angstrom": 0.036, "structure_from_learned_potential": {"lattice_angstrom": [[11.695, 0.0, 0.0], [0.0, 11.695, 0.0], [0.0, 0.0, 11.695]], "sites_fractional": [["O", 0.246, 0.1941, 0.5123], ["La", 0.9805, 0.6652, 0.929], ["O", 0.5575, 0.2528, 0.8392], ["O", 0.6125, 0.4584, 0.4655], ["La", 0.5403, 0.3583, 0.2862], ["La", 0.1757, 0.7358, 0.3679], ["O", 0.3034, 0.8115, 0.6559], ["La", 0.8931, 0.7209, 0.2359], ["O", 0.5643, 0.8326, 0.2949], ["O", 0.7003, 0.2455, 0.383], ["Al", 0.7169, 0.5391, 0.3878], ["O", 0.8277, 0.1459, 0.0777], ["La", 0.5573, 0.7392, 0.5024], ["O", 0.7662, 0.0575, 0.8539], ["O", 0.3587, 0.3879, 0.3969], ["Al", 0.7198, 0.7576, 0.0171], ["Al", 0.7788, 0.7723, 0.7529], ["La", 0.1566, 0.2257, 0.6973], ["O", 0.0398, 0.8569, 0.9435], ["La", 0.903, 0.0655, 0.7002], ["O", 0.8874, 0.4108, 0.126], ["O", 0.2249, 0.0543, 0.1814], ["La", 0.3823, 0.4303, 0.9592], ["Al", 0.4007, 0.9381, 0.9807], ["O", 0.7844, 0.8131, 0.896], ["O", 0.4361, 0.0729, 0.0426], ["O", 0.9456, 0.2637, 0.6728], ["O", 0.0549, 0.1426, 0.8798], ["O", 0.7527, 0.6692, 0.4534], ["La", 0.7842, 0.3169, 0.5477], ["La", 0.8866, 0.9775, 0.9988], ["O", 0.2917, 0.8975, 0.3754], ["Al", 0.6754, 0.915, 0.2369], ["O", 0.7856, 0.9344, 0.338], ["O", 0.6118, 0.0495, 0.2165], ["O", 0.4427, 0.3246, 0.6148], ["O", 0.3167, 0.2619, 0.8319], ["O", 0.0523, 0.3692, 0.3389], ["O", 0.2285, 0.5915, 0.4843], ["La", 0.412, 0.9979, 0.2431], ["La", 0.9399, 0.2849, 0.9702], ["Al", 0.5381, 0.4509, 0.5979], ["Al", 0.4381, 0.2327, 0.7476], ["O", 0.0042, 0.6129, 0.3577], ["O", 0.5926, 0.6859, 0.0193], ["O", 0.8458, 0.6386, 0.7466], ["La", 0.2541, 0.59, 0.6826], ["O", 0.7411, 0.8689, 0.1127], ["La", 0.1375, 0.1861, 0.3145], ["La", 0.1583, 0.8758, 0.7753], ["O", 0.0625, 0.6863, 0.1255], ["O", 0.2561, 0.3499, 0.0814], ["O", 0.7781, 0.3697, 0.8888], ["O", 0.8231, 0.6562, 0.0595], ["O", 0.9665, 0.1042, 0.3567], ["O", 0.1198, 0.0233, 0.6566], ["O", 0.6381, 0.7823, 0.7008], ["La", 0.3256, 0.9827, 0.5554], ["Al", 0.9745, 0.4756, 0.4083], ["O", 0.0795, 0.6841, 0.7317], ["O", 0.5284, 0.9348, 0.541], ["O", 0.4989, 0.8911, 0.8798], ["Al", 0.3737, 0.2663, 0.4856], ["O", 0.0603, 0.2388, 0.1339], ["O", 0.6584, 0.4019, 0.676], ["La", 0.5998, 0.9881, 0.7357], ["O", 0.4771, 0.5795, 0.6405], ["Al", 0.3235, 0.5326, 0.3827], ["La", 0.8517, 0.2614, 0.2442], ["O", 0.2605, 0.5828, 0.2526], ["La", 0.509, 0.6827, 0.8305], ["O", 0.5705, 0.4868, 0.8863], ["O", 0.4836, 0.4745, 0.1274], ["O", 0.1498, 0.4213, 0.7049], ["La", 0.1616, 0.867, 0.1001], ["O", 0.4447, 0.6232, 0.3831], ["O", 0.3352, 0.6024, 0.8738], ["La", 0.4714, 0.6682, 0.1892], ["O", 0.6556, 0.3007, 0.1382], ["La", 0.1052, 0.4637, 0.15], ["O", 0.4327, 0.0952, 0.6928], ["O", 0.3757, 0.8469, 0.1044], ["O", 0.9478, 0.4982, 0.5537], ["O", 0.9972, 0.8429, 0.4093], ["O", 0.2573, 0.9548, 0.9364], ["La", 0.93, 0.7089, 0.5581], ["La", 0.639, 0.0694, 0.436], ["La", 0.6996, 0.4875, 0.0611], ["Al", 0.9366, 0.9599, 0.3309], ["O", 0.8621, 0.8668, 0.6697], ["Al", 0.6462, 0.3756, 0.8212], ["O", 0.7362, 0.1193, 0.6007], ["O", 0.0362, 0.4752, 0.9423], ["O", 0.977, 0.9138, 0.189], ["O", 0.8301, 0.4392, 0.3763], ["La", 0.6304, 0.1461, 0.0255], ["La", 0.964, 0.4607, 0.7412], ["O", 0.4541, 0.17, 0.3988], ["La", 0.2216, 0.1643, 0.0094], ["O", 0.6624, 0.5591, 0.2515]]}, "structure_after_r2scan": {"lattice_angstrom": [[11.816, -0.168, -0.258], [-0.168, 11.409, -0.076], [-0.258, -0.076, 11.976]], "sites_fractional": [["O", 0.249, 0.1935, 0.4977], ["La", 0.9425, 0.6469, 0.9718], ["O", 0.5612, 0.23, 0.8254], ["O", 0.622, 0.4572, 0.4743], ["La", 0.5433, 0.3476, 0.2815], ["La", 0.1827, 0.7447, 0.4002], ["O", 0.2527, 0.8108, 0.5848], ["La", 0.8948, 0.7184, 0.2642], ["O", 0.5645, 0.8359, 0.2833], ["O", 0.7112, 0.2481, 0.3903], ["Al", 0.7179, 0.5334, 0.3879], ["O", 0.8285, 0.148, 0.0821], ["La", 0.5725, 0.7372, 0.4969], ["O", 0.7575, 0.0494, 0.8612], ["O", 0.3656, 0.3806, 0.3808], ["Al", 0.7029, 0.7715, 0.0307], ["Al", 0.7981, 0.7761, 0.7671], ["La", 0.1672, 0.239, 0.671], ["O", 0.0359, 0.8271, 0.9498], ["La", 0.9034, 0.0789, 0.7248], ["O", 0.8857, 0.4294, 0.1204], ["O", 0.2222, 0.057, 0.1626], ["La", 0.3663, 0.4393, 0.9416], ["Al", 0.3936, 0.9251, 0.9697], ["O", 0.7767, 0.7929, 0.9096], ["O", 0.4368, 0.0631, 0.0341], ["O", 0.964, 0.2761, 0.6967], ["O", 0.0184, 0.1072, 0.9132], ["O", 0.7595, 0.6721, 0.4436], ["La", 0.793, 0.3269, 0.5575], ["La", 0.8932, 0.977, 0.0062], ["O", 0.2854, 0.9104, 0.3523], ["Al", 0.6702, 0.9286, 0.2305], ["O", 0.7856, 0.9362, 0.3282], ["O", 0.6062, 0.066, 0.2283], ["O", 0.443, 0.3259, 0.6103], ["O", 0.3192, 0.2584, 0.8216], ["O", 0.0538, 0.3727, 0.3408], ["O", 0.2383, 0.5675, 0.4773], ["La", 0.4119, 0.9983, 0.2277], ["La", 0.9332, 0.2916, 0.9738], ["Al", 0.5474, 0.4507, 0.5996], ["Al", 0.436, 0.2287, 0.741], ["O", 0.0125, 0.6215, 0.3873], ["O", 0.5824, 0.6843, 0.0227], ["O", 0.8557, 0.6362, 0.7562], ["La", 0.2747, 0.6068, 0.6636], ["O", 0.7067, 0.9093, 0.0925], ["La", 0.1376, 0.1831, 0.3019], ["La", 0.1279, 0.8721, 0.7735], ["O", 0.0497, 0.6738, 0.142], ["O", 0.247, 0.3468, 0.0568], ["O", 0.7596, 0.3568, 0.911], ["O", 0.7984, 0.6773, 0.0977], ["O", 0.9672, 0.1136, 0.3522], ["O", 0.106, 0.0448, 0.6835], ["O", 0.6659, 0.7952, 0.696], ["La", 0.3318, 0.9879, 0.5359], ["Al", 0.9823, 0.4758, 0.417], ["O", 0.0861, 0.6762, 0.6963], ["O", 0.5267, 0.9298, 0.5396], ["O", 0.4906, 0.8853, 0.8688], ["Al", 0.3791, 0.2661, 0.4772], ["O", 0.055, 0.249, 0.1389], ["O", 0.6618, 0.3989, 0.6833], ["La", 0.5966, 0.9961, 0.7368], ["O", 0.4934, 0.5873, 0.6339], ["Al", 0.3289, 0.5291, 0.3744], ["La", 0.8528, 0.2714, 0.2446], ["O", 0.2663, 0.5837, 0.2482], ["La", 0.5355, 0.6792, 0.8258], ["O", 0.5601, 0.4731, 0.8806], ["O", 0.4754, 0.4675, 0.1157], ["O", 0.1832, 0.4361, 0.7144], ["La", 0.1602, 0.852, 0.1026], ["O", 0.4478, 0.6267, 0.3834], ["O", 0.3548, 0.6207, 0.8514], ["La", 0.4641, 0.6636, 0.1876], ["O", 0.656, 0.2982, 0.1409], ["La", 0.1127, 0.4622, 0.1552], ["O", 0.4224, 0.0901, 0.6835], ["O", 0.369, 0.8369, 0.094], ["O", 0.949, 0.4846, 0.5584], ["O", 0.9908, 0.8535, 0.4192], ["O", 0.2495, 0.9423, 0.9261], ["La", 0.931, 0.7117, 0.5655], ["La", 0.6443, 0.0701, 0.4386], ["La", 0.6827, 0.4847, 0.0645], ["Al", 0.9354, 0.9655, 0.3311], ["O", 0.9063, 0.8672, 0.7114], ["Al", 0.6417, 0.3634, 0.8224], ["O", 0.741, 0.1234, 0.6073], ["O", 0.0409, 0.4769, 0.9481], ["O", 0.9765, 0.9106, 0.1967], ["O", 0.8373, 0.4475, 0.3731], ["La", 0.6354, 0.1345, 0.0238], ["La", 0.004, 0.486, 0.7468], ["O", 0.4582, 0.162, 0.4047], ["La", 0.2149, 0.1554, 0.9956], ["O", 0.6476, 0.5374, 0.2586]]}, "run_times": ["r²SCAN and HSE06 on the channel's crystal in our DFT code (8 atoms): 227 s on 16 vCPUs (AMD EPYC).", "melt, quench and vibrations of the glass with PET-MAD, 6 runs (100 atoms): 1,392 to 1,941 s each on 4 vCPUs (AMD EPYC).", "r²SCAN relaxation of the glass in our DFT code, 6 runs (100 atoms): 110 to 1,092 s each on 16 vCPUs (AMD EPYC, Intel Xeon).", "levels of the glass in our DFT code, once with HSE06 and twice with dielectric-dependent PBE0, 6 runs (100 atoms): 223 to 820 s each on 16 vCPUs (AMD EPYC, Intel Xeon).", "melt and quench of the insulator on the channel with PET-MAD, 10 runs (219 atoms): 623 to 1,328 s each on 16 vCPUs (AMD EPYC, Intel Xeon).", "r²SCAN relaxation of the stack in our DFT code, 10 runs (219 atoms): 292 to 923 s each on 16 vCPUs (AMD EPYC, Intel Xeon)."]}